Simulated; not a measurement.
{"material": "amorphous Ba₀.₈Zr₀.₂O₁.₂ on InGaAs₂", "family": "amorphous insulators on silicon, germanium and other cubic channels", "design": {"channel": "InGaAs2", "host": "Ba", "guest": "Zr", "share": 0.2, "nitrogen": 0}, "what": "one periodic stack of amorphous Ba₀.₈Zr₀.₂O₁.₂ and InGaAs₂(001), with two interfaces", "formula": "Ba44Ga24In24Zr11As40O78", "method": "A stack is periodic, with two abrupt interfaces on InGaAs₂(001), and has no native oxide, interlayer, hydrogen or fixed charge. Both of the channel's faces end in Ga and In. The insulator has just enough extra anions to take the electrons of the faces' cut bonds. The channel is an unstrained, ordered cell of eight atoms, and not a random alloy. The insulator was melted and quenched between the faces by the learned potential PET-MAD, with every mass set to 25 u, under restraints that keep the channel whole, its back bonds free of anions, the anions apart and the film unpolarised. Then r²SCAN relaxed it for up to about eight steps at one k-point, with the channel's inner planes held, and lined up the two sides by the potentials at their atoms. The insulator's edges are medians over 6 cells of the glass alone, which PET-MAD quenched and r²SCAN relaxed. They are from PBE0 with 1/ε∞ of exact exchange, in one snapshot of PET-MAD's zero-point and 300 K vibrations. The channel's edges are HSE06's at r²SCAN's lattice, with the valence edge raised as spin–orbit coupling raises r²SCAN's. The code is our DFT code, but for the channel's lattice and spin–orbit shift and the glass's ε∞, which are VASP's.", "check_against_measurements": {"summary": "This method failed its check, against internal photoemission from one group on 12 channels and photoemission from seven groups on silicon. Between channels, a change in the insulator's conduction edge over the channel's valence edge was 0.68 eV off (root mean square), where 0.5 was allowed and predicting no change gives 0.70. A change of insulator was 0.69 eV off for electrons, against 0.64, and 0.87 for holes, against 0.92. Without silica, both were about twice as far off as predicting no change. Against internal photoemission, the conduction edges of insulators other than silica lay 0.5 eV too low on silicon, on average, and 0.5 eV too high on germanium. Barriers for holes were 0.7 eV too high on average, and Al₂O₃'s and HfO₂'s on silicon 0.9 to 2.3 eV too high. Nine of the alloy channels weren't compared, SiGe among them. The channel's gap, which the barrier for electrons subtracts, is unchecked, as are the density, the permittivity and the bonds.", "properties": {}}, "caveats": ["The potential feels no long-range field, and it sets where the ions near the interface end up, and so the interface's dipole. Melting eight pairs again in r²SCAN moved their mean barriers by up to 0.7 eV, and the standard errors leave that out.", "A stack has a gap if r²SCAN gives it over 0.3 eV at its one k-point. The others are averaged in, and the mean is unsound if they are the majority.", "By our own rule, a cell is partly crystallised if its cations' strongest Bragg peak is over half a perfect crystal's. Glassy ones have 0.15 to 0.4 of it, and some lie between.", "The hybrid's gaps of these glasses can miss those of real films by about 2 eV either way. Silica's is 9.9 eV against a measured 8.9 (Afanas'ev and Stesmans, 2000)."], "this_stack": {"electron_barrier_ev": 1.743, "hole_barrier_ev": 1.943, "r2scan_gap_at_one_k_point_ev": 1.498}, "mean_of_all_stacks": {"electron_barrier_ev": 1.946, "hole_barrier_ev": 1.739, "percent_with_a_gap": 100.0}, "partly_crystallised": false, "strongest_bragg_peak_of_the_cations": 0.193, "mean_atom_of_the_channel_faces": {"bonds_to_insulator_anions": 2.0, "bonds_to_insulator_cations": 0.0, "bonds_along_the_face": 0.0, "share_with_under_four_bonds": 0.0}, "largest_force_left_ev_angstrom": 0.095, "quench_ps": 13.8, "structure_from_learned_potential": {"lattice_angstrom": [[11.782, 0.0, 0.0], [0.0, 11.782, 0.0], [0.0, 0.0, 38.358]], "sites_fractional": [["Ga", 0.9784, 0.9887, 0.3797], ["In", 0.1832, 0.187, 0.3901], ["Ga", 0.979, 0.4901, 0.3862], ["In", 0.2766, 0.7808, 0.3834], ["Ga", 0.4731, 0.0035, 0.3832], ["In", 0.7812, 0.2691, 0.3847], ["Ga", 0.5528, 0.5391, 0.387], ["In", 0.7553, 0.7647, 0.3762], ["As", 0.1106, 0.3665, 0.3503], ["As", 0.3637, 0.1339, 0.3477], ["As", 0.1127, 0.8689, 0.3453], ["As", 0.3953, 0.6293, 0.3479], ["As", 0.6184, 0.375, 0.3496], ["As", 0.8821, 0.1284, 0.3433], ["As", 0.6049, 0.8875, 0.345], ["As", 0.8913, 0.6274, 0.3445], ["Ga", 0.0022, 0.2524, 0.3065], ["In", 0.248, 0.9991, 0.307], ["Ga", 0.0024, 0.7481, 0.3058], ["In", 0.2517, 0.4991, 0.3098], ["Ga", 0.4956, 0.2537, 0.3092], ["In", 0.7468, 0.0008, 0.3063], ["Ga", 0.5002, 0.7517, 0.3067], ["In", 0.7493, 0.499, 0.3081], ["As", 0.1151, 0.125, 0.2688], ["As", 0.385, 0.375, 0.2688], ["As", 0.1151, 0.625, 0.2688], ["As", 0.385, 0.875, 0.2688], ["As", 0.6151, 0.125, 0.2688], ["As", 0.885, 0.375, 0.2688], ["As", 0.6151, 0.625, 0.2688], ["As", 0.885, 0.875, 0.2688], ["Ga", 0.0, 0.0, 0.2304], ["In", 0.25, 0.25, 0.2304], ["Ga", 0.0, 0.5, 0.2304], ["In", 0.25, 0.75, 0.2304], ["Ga", 0.5, 0.0, 0.2304], ["In", 0.75, 0.25, 0.2304], ["Ga", 0.5, 0.5, 0.2304], ["In", 0.75, 0.75, 0.2304], ["As", 0.1151, 0.375, 0.192], ["As", 0.385, 0.125, 0.192], ["As", 0.1151, 0.875, 0.192], ["As", 0.385, 0.625, 0.192], ["As", 0.6151, 0.375, 0.192], ["As", 0.885, 0.125, 0.192], ["As", 0.6151, 0.875, 0.192], ["As", 0.885, 0.625, 0.192], ["Ga", 0.0, 0.25, 0.1536], ["In", 0.25, 0.0, 0.1536], ["Ga", 0.0, 0.75, 0.1536], ["In", 0.25, 0.5, 0.1536], ["Ga", 0.5, 0.25, 0.1536], ["In", 0.75, 0.0, 0.1536], ["Ga", 0.5, 0.75, 0.1536], ["In", 0.75, 0.5, 0.1536], ["As", 0.1151, 0.125, 0.1152], ["As", 0.385, 0.375, 0.1152], ["As", 0.1151, 0.625, 0.1152], ["As", 0.385, 0.875, 0.1152], ["As", 0.6151, 0.125, 0.1152], ["As", 0.885, 0.375, 0.1152], ["As", 0.6151, 0.625, 0.1152], ["As", 0.885, 0.875, 0.1152], ["Ga", 0.9999, 0.0002, 0.0767], ["In", 0.2483, 0.2533, 0.0759], ["Ga", 0.9982, 0.5026, 0.076], ["In", 0.2451, 0.7532, 0.0764], ["Ga", 0.4957, 0.0084, 0.0784], ["In", 0.7492, 0.2502, 0.0748], ["Ga", 0.5009, 0.4994, 0.077], ["In", 0.7521, 0.7483, 0.0754], ["As", 0.1205, 0.3899, 0.0373], ["As", 0.3882, 0.1291, 0.0382], ["As", 0.1083, 0.8713, 0.0362], ["As", 0.3844, 0.6263, 0.0395], ["As", 0.6087, 0.3757, 0.0343], ["As", 0.8914, 0.1267, 0.0376], ["As", 0.6149, 0.8905, 0.0412], ["As", 0.8877, 0.6234, 0.0341], ["Ga", 0.0257, 0.2493, 0.0011], ["In", 0.239, 0.0131, 0.0038], ["Ga", 0.9841, 0.7616, 0.9933], ["In", 0.2733, 0.4933, 0.9974], ["Ga", 0.4709, 0.2694, 0.9953], ["In", 0.7693, 0.9794, 0.0012], ["Ga", 0.5102, 0.7528, 0.0074], ["In", 0.7225, 0.5283, 0.998], ["Ba", 0.5503, 0.4099, 0.7878], ["O", 0.4318, 0.2288, 0.6441], ["O", 0.9612, 0.2917, 0.9598], ["O", 0.8825, 0.8678, 0.9767], ["Ba", 0.4792, 0.4919, 0.5253], ["Ba", 0.9674, 0.0506, 0.9455], ["Ba", 0.9401, 0.9399, 0.7894], ["O", 0.8697, 0.8923, 0.4017], ["O", 0.7405, 0.5581, 0.7938], ["Ba", 0.4798, 0.7292, 0.4455], ["O", 0.4606, 0.6438, 0.578], ["O", 0.5675, 0.7283, 0.6372], ["O", 0.3833, 0.8991, 0.4066], ["O", 0.0655, 0.3793, 0.8039], ["O", 0.0785, 0.0599, 0.4095], ["Zr", 0.1348, 0.9577, 0.8579], ["O", 0.4962, 0.3949, 0.7229], ["Ba", 0.9578, 0.8352, 0.6971], ["Ba", 0.722, 0.015, 0.4449], ["Ba", 0.6519, 0.171, 0.8513], ["O", 0.7493, 0.6375, 0.7075], ["O", 0.2424, 0.7562, 0.5649], ["O", 0.4719, 0.9311, 0.7979], ["O", 0.5145, 0.3064, 0.5592], ["O", 0.3866, 0.6953, 0.5057], ["O", 0.7982, 0.3003, 0.8813], ["O", 0.7509, 0.0224, 0.8021], ["O", 0.1258, 0.1392, 0.9845], ["Zr", 0.7547, 0.6788, 0.7578], ["Ba", 0.0759, 0.0365, 0.6384], ["O", 0.2514, 0.5516, 0.9481], ["O", 0.6293, 0.0925, 0.5683], ["O", 0.5798, 0.8862, 0.4809], ["O", 0.3811, 0.5571, 0.7852], ["Ba", 0.0535, 0.4848, 0.9297], ["O", 0.6475, 0.3595, 0.4969], ["O", 0.9852, 0.0253, 0.7266], ["O", 0.6449, 0.8084, 0.7585], ["O", 0.4804, 0.6238, 0.9018], ["Zr", 0.6419, 0.2416, 0.534], ["Ba", 0.5675, 0.5358, 0.6797], ["O", 0.137, 0.0509, 0.8143], ["O", 0.7785, 0.9603, 0.5194], ["O", 0.0934, 0.0762, 0.8928], ["O", 0.6969, 0.5174, 0.6145], ["Ba", 0.1677, 0.646, 0.5065], ["O", 0.9805, 0.0516, 0.5816], ["O", 0.524, 0.2264, 0.9528], ["O", 0.6476, 0.6536, 0.4035], ["O", 0.7872, 0.3053, 0.6662], ["Ba", 0.9926, 0.0061, 0.5168], ["O", 0.6359, 0.6761, 0.9911], ["Zr", 0.4022, 0.7788, 0.5489], ["O", 0.4191, 0.95, 0.5366], ["Ba", 0.255, 0.1824, 0.931], ["O", 0.9453, 0.4878, 0.5989], ["O", 0.2325, 0.2643, 0.6971], ["O", 0.3125, 0.2684, 0.7783], ["O", 0.5521, 0.1573, 0.7859], ["Ba", 0.6322, 0.2858, 0.6221], ["O", 0.2469, 0.4387, 0.4927], ["Zr", 0.6047, 0.966, 0.5276], ["Ba", 0.0147, 0.277, 0.5726], ["O", 0.4733, 0.7853, 0.9612], ["Ba", 0.2782, 0.4173, 0.8261], ["Ba", 0.2663, 0.7692, 0.9348], ["Ba", 0.385, 0.0219, 0.4704], ["Ba", 0.7869, 0.9569, 0.5972], ["O", 0.8988, 0.5344, 0.525], ["O", 0.0349, 0.2557, 0.5032], ["O", 0.1896, 0.2253, 0.6127], ["Ba", 0.1215, 0.2104, 0.7598], ["Zr", 0.2843, 0.3034, 0.6497], ["O", 0.4768, 0.4974, 0.4264], ["Ba", 0.8668, 0.3841, 0.4716], ["Ba", 0.2566, 0.4891, 0.4216], ["O", 0.3065, 0.471, 0.6524], ["O", 0.2998, 0.981, 0.9551], ["O", 0.7493, 0.2221, 0.435], ["Zr", 0.6111, 0.9994, 0.7749], ["O", 0.9095, 0.7349, 0.7642], ["O", 0.2437, 0.7098, 0.4324], ["O", 0.0055, 0.8546, 0.8518], ["Ba", 0.5316, 0.0077, 0.9422], ["Ba", 0.743, 0.2807, 0.9461], ["O", 0.67, 0.5776, 0.5463], ["O", 0.241, 0.2531, 0.4373], ["Ba", 0.3758, 0.1152, 0.8237], ["Ba", 0.3379, 0.6779, 0.6377], ["Ba", 0.3028, 0.4756, 0.7265], ["O", 0.9219, 0.567, 0.876], ["O", 0.8637, 0.4079, 0.4037], ["Ba", 0.6319, 0.8472, 0.6875], ["O", 0.5321, 0.0794, 0.4199], ["O", 0.6116, 0.033, 0.7232], ["Ba", 0.8057, 0.1273, 0.7044], ["O", 0.4967, 0.3449, 0.8512], ["O", 0.0429, 0.548, 0.4255], ["Ba", 0.5444, 0.2861, 0.443], ["O", 0.5761, 0.1226, 0.4993], ["Zr", 0.8078, 0.4887, 0.5662], ["O", 0.1875, 0.3541, 0.8893], ["O", 0.4132, 0.6722, 0.7018], ["Ba", 0.4153, 0.747, 0.7623], ["O", 0.5944, 0.8222, 0.5597], ["O", 0.6912, 0.5218, 0.9421], ["O", 0.2827, 0.1715, 0.5135], ["Ba", 0.0115, 0.2666, 0.8598], ["Ba", 0.443, 0.194, 0.7237], ["Ba", 0.028, 0.7116, 0.5917], ["O", 0.0449, 0.7119, 0.9525], ["Ba", 0.3794, 0.1378, 0.5724], ["Ba", 0.7936, 0.7318, 0.5135], ["O", 0.7473, 0.0654, 0.9549], ["Ba", 0.7199, 0.4921, 0.8716], ["Zr", 0.5915, 0.6763, 0.9362], ["O", 0.3463, 0.3455, 0.9788], ["Zr", 0.1938, 0.2806, 0.4875], ["Ba", 0.9718, 0.5709, 0.8135], ["Ba", 0.8655, 0.4892, 0.6599], ["O", 0.8051, 0.731, 0.5852], ["Zr", 0.6338, 0.676, 0.592], ["Ba", 0.408, 0.4251, 0.9131], ["O", 0.0797, 0.8225, 0.6431], ["O", 0.0062, 0.7965, 0.4977], ["O", 0.2745, 0.8746, 0.87], ["O", 0.7823, 0.3163, 0.5614], ["Ba", 0.0282, 0.7605, 0.433], ["O", 0.8128, 0.9561, 0.664], ["O", 0.6742, 0.7773, 0.9061], ["Ba", 0.8937, 0.7628, 0.9034], ["O", 0.5133, 0.0348, 0.8778], ["Ba", 0.491, 0.8363, 0.8596]]}, "structure_after_r2scan": {"lattice_angstrom": [[11.782, 0.0, 0.0], [0.0, 11.782, 0.0], [0.0, 0.0, 38.358]], "sites_fractional": [["Ga", 0.9782, 0.9826, 0.3797], ["In", 0.1832, 0.181, 0.3896], ["Ga", 0.9787, 0.4827, 0.387], ["In", 0.277, 0.7729, 0.3835], ["Ga", 0.4741, 0.9954, 0.3836], ["In", 0.7811, 0.2622, 0.3849], ["Ga", 0.5515, 0.533, 0.3866], ["In", 0.7549, 0.7589, 0.3764], ["As", 0.1106, 0.3618, 0.3502], ["As", 0.3664, 0.1307, 0.3485], ["As", 0.114, 0.8644, 0.3454], ["As", 0.3965, 0.6253, 0.3472], ["As", 0.6187, 0.3702, 0.3494], ["As", 0.8839, 0.1243, 0.3432], ["As", 0.6061, 0.883, 0.3449], ["As", 0.8925, 0.6229, 0.3449], ["Ga", 0.0011, 0.2508, 0.3064], ["In", 0.2478, 0.9982, 0.3075], ["Ga", 0.001, 0.7464, 0.306], ["In", 0.25, 0.4966, 0.3101], ["Ga", 0.4953, 0.2516, 0.3091], ["In", 0.7462, 0.9995, 0.3065], ["Ga", 0.4998, 0.7504, 0.3065], ["In", 0.7484, 0.4971, 0.3085], ["As", 0.1151, 0.125, 0.2688], ["As", 0.385, 0.375, 0.2688], ["As", 0.1151, 0.625, 0.2688], ["As", 0.385, 0.875, 0.2688], ["As", 0.6151, 0.125, 0.2688], ["As", 0.885, 0.375, 0.2688], ["As", 0.6151, 0.625, 0.2688], ["As", 0.885, 0.875, 0.2688], ["Ga", 0.0, 0.0, 0.2304], ["In", 0.25, 0.25, 0.2304], ["Ga", 0.0, 0.5, 0.2304], ["In", 0.25, 0.75, 0.2304], ["Ga", 0.5, 0.0, 0.2304], ["In", 0.75, 0.25, 0.2304], ["Ga", 0.5, 0.5, 0.2304], ["In", 0.75, 0.75, 0.2304], ["As", 0.1151, 0.375, 0.192], ["As", 0.385, 0.125, 0.192], ["As", 0.1151, 0.875, 0.192], ["As", 0.385, 0.625, 0.192], ["As", 0.6151, 0.375, 0.192], ["As", 0.885, 0.125, 0.192], ["As", 0.6151, 0.875, 0.192], ["As", 0.885, 0.625, 0.192], ["Ga", 0.0, 0.25, 0.1536], ["In", 0.25, 0.0, 0.1536], ["Ga", 0.0, 0.75, 0.1536], ["In", 0.25, 0.5, 0.1536], ["Ga", 0.5, 0.25, 0.1536], ["In", 0.75, 0.0, 0.1536], ["Ga", 0.5, 0.75, 0.1536], ["In", 0.75, 0.5, 0.1536], ["As", 0.1151, 0.125, 0.1152], ["As", 0.385, 0.375, 0.1152], ["As", 0.1151, 0.625, 0.1152], ["As", 0.385, 0.875, 0.1152], ["As", 0.6151, 0.125, 0.1152], ["As", 0.885, 0.375, 0.1152], ["As", 0.6151, 0.625, 0.1152], ["As", 0.885, 0.875, 0.1152], ["Ga", 0.0007, 0.9989, 0.0771], ["In", 0.249, 0.2526, 0.0759], ["Ga", 0.0002, 0.5005, 0.0763], ["In", 0.2473, 0.7508, 0.0767], ["Ga", 0.4982, 0.0053, 0.0781], ["In", 0.7496, 0.2493, 0.0749], ["Ga", 0.5028, 0.497, 0.0764], ["In", 0.7515, 0.7479, 0.0753], ["As", 0.1198, 0.3855, 0.037], ["As", 0.3883, 0.1269, 0.0391], ["As", 0.1091, 0.869, 0.0376], ["As", 0.3818, 0.6211, 0.0396], ["As", 0.6115, 0.3714, 0.0338], ["As", 0.892, 0.1243, 0.0383], ["As", 0.6133, 0.8851, 0.0398], ["As", 0.8906, 0.6232, 0.0356], ["Ga", 0.0264, 0.2421, 0.0011], ["In", 0.2388, 0.0101, 0.0048], ["Ga", 0.9866, 0.7594, 0.9948], ["In", 0.2736, 0.4863, 0.9968], ["Ga", 0.4723, 0.261, 0.9954], ["In", 0.772, 0.9769, 0.0018], ["Ga", 0.5095, 0.742, 0.0068], ["In", 0.7347, 0.5215, 0.9985], ["Ba", 0.5502, 0.381, 0.7874], ["O", 0.4336, 0.2074, 0.6438], ["O", 0.957, 0.284, 0.9606], ["O", 0.8858, 0.8652, 0.978], ["Ba", 0.4793, 0.476, 0.5252], ["Ba", 0.9679, 0.0454, 0.9443], ["Ba", 0.9361, 0.918, 0.7924], ["O", 0.8707, 0.8856, 0.4017], ["O", 0.7437, 0.5347, 0.7961], ["Ba", 0.4791, 0.718, 0.4464], ["O", 0.4621, 0.6259, 0.5782], ["O", 0.5702, 0.7057, 0.6378], ["O", 0.3846, 0.8897, 0.4064], ["O", 0.0635, 0.352, 0.8037], ["O", 0.0768, 0.0564, 0.4091], ["Zr", 0.1377, 0.9431, 0.8593], ["O", 0.4973, 0.3694, 0.7226], ["Ba", 0.9634, 0.8153, 0.6993], ["Ba", 0.7237, 0.0041, 0.4463], ["Ba", 0.6513, 0.1492, 0.8517], ["O", 0.7468, 0.6112, 0.7094], ["O", 0.2437, 0.7382, 0.5664], ["O", 0.4686, 0.9117, 0.798], ["O", 0.5137, 0.2897, 0.5587], ["O", 0.3841, 0.6799, 0.5062], ["O", 0.7968, 0.2828, 0.8811], ["O", 0.7452, 0.9957, 0.805], ["O", 0.1276, 0.1343, 0.9836], ["Zr", 0.7558, 0.6539, 0.7595], ["Ba", 0.0849, 0.0135, 0.6386], ["O", 0.2524, 0.5419, 0.9472], ["O", 0.6297, 0.0775, 0.569], ["O", 0.5855, 0.8686, 0.482], ["O", 0.3816, 0.5327, 0.785], ["Ba", 0.0539, 0.4716, 0.9293], ["O", 0.6455, 0.3439, 0.4967], ["O", 0.9836, 0.0048, 0.7299], ["O", 0.6464, 0.7835, 0.7608], ["O", 0.5036, 0.5981, 0.9001], ["Zr", 0.6412, 0.2252, 0.5336], ["Ba", 0.5651, 0.5115, 0.6791], ["O", 0.1374, 0.0328, 0.8152], ["O", 0.7809, 0.9447, 0.5216], ["O", 0.1064, 0.0649, 0.8939], ["O", 0.6989, 0.4964, 0.6139], ["Ba", 0.1637, 0.6304, 0.5079], ["O", 0.9816, 0.0305, 0.5838], ["O", 0.5229, 0.2111, 0.9534], ["O", 0.6465, 0.6474, 0.4032], ["O", 0.7885, 0.2791, 0.6657], ["Ba", 0.994, 0.9907, 0.5185], ["O", 0.631, 0.6579, 0.9922], ["Zr", 0.4021, 0.7608, 0.5499], ["O", 0.4214, 0.9321, 0.5375], ["Ba", 0.2673, 0.1671, 0.9303], ["O", 0.9463, 0.4674, 0.5996], ["O", 0.2324, 0.2373, 0.6958], ["O", 0.3134, 0.2488, 0.776], ["O", 0.556, 0.137, 0.7856], ["Ba", 0.6337, 0.263, 0.621], ["O", 0.2456, 0.422, 0.4937], ["Zr", 0.6069, 0.9486, 0.5288], ["Ba", 0.0134, 0.2581, 0.5738], ["O", 0.4742, 0.7686, 0.96], ["Ba", 0.2764, 0.3943, 0.825], ["Ba", 0.262, 0.7609, 0.9366], ["Ba", 0.3888, 0.0056, 0.4715], ["Ba", 0.7868, 0.9365, 0.5987], ["O", 0.9035, 0.5201, 0.5258], ["O", 0.034, 0.2385, 0.5034], ["O", 0.1917, 0.2031, 0.6121], ["Ba", 0.1199, 0.1838, 0.7592], ["Zr", 0.2855, 0.2815, 0.6491], ["O", 0.4768, 0.4886, 0.4261], ["Ba", 0.8666, 0.3689, 0.4728], ["Ba", 0.2567, 0.4792, 0.4231], ["O", 0.3049, 0.449, 0.6527], ["O", 0.3026, 0.9691, 0.9572], ["O", 0.7486, 0.2122, 0.4348], ["Zr", 0.609, 0.9764, 0.7757], ["O", 0.911, 0.7113, 0.7654], ["O", 0.2437, 0.7015, 0.4321], ["O", 0.0004, 0.8507, 0.8565], ["Ba", 0.5367, 0.9896, 0.9424], ["Ba", 0.7401, 0.2724, 0.946], ["O", 0.6722, 0.5604, 0.546], ["O", 0.2399, 0.245, 0.437], ["Ba", 0.3763, 0.1008, 0.8235], ["Ba", 0.3353, 0.6597, 0.6387], ["Ba", 0.3031, 0.4493, 0.7267], ["O", 0.9247, 0.5514, 0.8755], ["O", 0.8637, 0.4, 0.4044], ["Ba", 0.6359, 0.8194, 0.6889], ["O", 0.5344, 0.0667, 0.4209], ["O", 0.611, 0.0058, 0.7237], ["Ba", 0.805, 0.1035, 0.7049], ["O", 0.4825, 0.3166, 0.8497], ["O", 0.0434, 0.5393, 0.4264], ["Ba", 0.5435, 0.2751, 0.4423], ["O", 0.5776, 0.1044, 0.4996], ["Zr", 0.8092, 0.472, 0.5663], ["O", 0.1887, 0.3413, 0.8898], ["O", 0.4131, 0.6466, 0.7022], ["Ba", 0.4187, 0.7224, 0.7626], ["O", 0.5987, 0.8054, 0.5609], ["O", 0.714, 0.5203, 0.9426], ["O", 0.2809, 0.1528, 0.5123], ["Ba", 0.0134, 0.2491, 0.8607], ["Ba", 0.4433, 0.1682, 0.7225], ["Ba", 0.028, 0.6894, 0.5941], ["O", 0.0462, 0.7047, 0.9546], ["Ba", 0.3791, 0.1216, 0.5719], ["Ba", 0.7953, 0.7172, 0.5143], ["O", 0.7484, 0.0585, 0.955], ["Ba", 0.7227, 0.4788, 0.8707], ["Zr", 0.5992, 0.6635, 0.9365], ["O", 0.3512, 0.3411, 0.9787], ["Zr", 0.1923, 0.2646, 0.4873], ["Ba", 0.975, 0.5456, 0.8129], ["Ba", 0.8629, 0.4652, 0.6603], ["O", 0.8075, 0.7105, 0.586], ["Zr", 0.6353, 0.6568, 0.5921], ["Ba", 0.4036, 0.413, 0.9115], ["O", 0.0911, 0.7965, 0.6459], ["O", 0.0088, 0.7849, 0.4976], ["O", 0.2725, 0.8515, 0.8712], ["O", 0.7833, 0.3003, 0.5599], ["Ba", 0.0292, 0.7517, 0.4328], ["O", 0.8166, 0.9291, 0.6659], ["O", 0.6749, 0.7762, 0.9086], ["Ba", 0.8933, 0.7461, 0.9054], ["O", 0.5069, 0.0185, 0.8783], ["Ba", 0.4903, 0.8194, 0.8603]]}, "definitions": "The barrier for holes is the channel's valence edge less the insulator's, and that for electrons is the insulator's conduction edge less the channel's. By our own rule, the glass's valence edge passes over one filled level for every 20 anions, which in oxides usually puts it 0.2 to 0.7 eV under the highest, and with nitrogen can put it further. Its conduction edge passes over up to as many empty levels that are spread over fewer than ten atoms.", "run_times": ["r²SCAN and HSE06 on the channel's crystal in our DFT code (8 atoms): 279 s on 16 vCPUs (AMD EPYC).", "melt, quench and vibrations of the glass with PET-MAD, 6 runs (88 atoms): 732 to 1,873 s each on 4 vCPUs (AMD EPYC, Intel Xeon).", "r²SCAN relaxation of the glass in our DFT code, 6 runs (88 atoms): 224 to 3,549 s each on 16 vCPUs (AMD EPYC, Intel Xeon).", "levels of the glass in our DFT code, once with HSE06 and twice with dielectric-dependent PBE0, 6 runs (88 atoms): 292 to 3,812 s each on 16 vCPUs (AMD EPYC, Intel Xeon).", "melt and quench of the insulator on the channel with PET-MAD, 10 runs (221 atoms): 909 to 2,658 s each on 16 vCPUs (AMD EPYC).", "r²SCAN relaxation of the stack in our DFT code, 10 runs (221 atoms): 402 to 1,176 s each on 16 vCPUs (Intel Xeon)."]}